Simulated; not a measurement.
{"formula": "SiC", "space_group": "R3m", "property": "surface energy and band edges", "of": {"face": "(0 0 0 1)", "terminations": ["C, with Si at 0.62 Å beneath it as cut", "Si, with C at 0.63 Å beneath it as cut"]}, "method": {"name": "r²SCAN on a slab", "program": "dft"}, "notes": ["The cut breaks 12.2 Si–C (1.89 Å) bonds per nm², for the two new faces together.", "The slab's two sides differ, so its energy and stress are their means, and any pair of numbers is in the order of the terminations.", "The slab is bare and stoichiometric. A learned potential (PET-OMat) chose its cut.", "The remaining notes are on the crystal's structure and ground state.", "The gap in r²SCAN is typically 20 to 30% too narrow, by our tests."], "caution": "Some of these results are doubtful; see the notes after them.", "structure": {"cell": {"a": 3.078, "c": 83.093}, "sites": [["Si", "3a", 0, 0, 0], ["Si", "3a", 0, 0, 0.0606], ["Si", "3a", 0, 0, 0.1213], ["Si", "3a", 0, 0, 0.2424], ["Si", "3a", 0, 0, 0.3031], ["Si", "3a", 0, 0, 0.4243], ["Si", "3a", 0, 0, 0.5152], ["Si", "3a", 0, 0, 0.6061], ["Si", "3a", 0, 0, 0.697], ["Si", "3a", 0, 0, 0.8182], ["Si", "3a", 0, 0, 0.8788], ["C", "3a", 0, 0, 0.0227], ["C", "3a", 0, 0, 0.0833], ["C", "3a", 0, 0, 0.144], ["C", "3a", 0, 0, 0.2652], ["C", "3a", 0, 0, 0.3258], ["C", "3a", 0, 0, 0.4471], ["C", "3a", 0, 0, 0.538], ["C", "3a", 0, 0, 0.6289], ["C", "3a", 0, 0, 0.7198], ["C", "3a", 0, 0, 0.8409], ["C", "3a", 0, 0, 0.9016]], "relaxed_in": "r²SCAN", "starting_structure": "a calculated one from the Materials Project", "slab": {"atoms": 44, "thickness_A": 55.4, "surface_cell": {"a": 3.08, "b": 3.08, "gamma": 120.0}}}, "values": {"mean_surface_energy_J_per_m2": null, "ionisation_energy_eV": null, "electron_affinity_eV": null}, "ground_state": {"method": "r²SCAN", "program": "dft", "energy_above_hull_meV_per_atom": 0, "magnetic_order": "none"}, "notes_on_the_results": {"notes": ["As cut, the slab has an electric field inside, from a polar cut or from charge that passes between its sides, and it wasn't relaxed. Another termination of this face needn't have one. Such a field tilts a slab's levels, and makes its energy depend on its thickness. So its figures are unreliable, and none is given as a value."], "on_the_method": {"known_error": "None applies, since it gives no value."}}, "run_times": {"this_property": ["The learned potential PET-OMat, first guess at the structure, which DFT may not use (22 atoms): 10 s on 4 vCPUs (AMD EPYC).", "The learned potential PET-OMat, screening and relaxations of candidate slabs, 5 runs: from 58 s (at most 128 atoms, 1 face) to 4.8 min (at most 128 atoms, 10 faces) on 16 vCPUs, summing to 12 min.", "r²SCAN relaxation in a fixed cell, 8 runs (cell with vacuum): from 57 s (88 atoms, 6 k-points, 7 steps) to 4.6 min (132 atoms, 24 k-points, 5 steps) on 16 vCPUs (Intel Xeon), summing to 23 min.", "r²SCAN single point, 18 runs: from 18 s (44 atoms, 49 k-points, cell with vacuum) to 5.8 min (132 atoms, 36 k-points, cell with vacuum) on 16 vCPUs (Intel Xeon), summing to 44 min.", "r²SCAN single point, 4 runs (22 atoms): from 17 s (49 k-points) to 1.7 min (264 k-points) on 4 vCPUs (Intel Xeon), summing to 3.0 min.", "r²SCAN single point with band energies (242 atoms, 12 k-points, bands at 14 k-points, cell with vacuum): 18 min on 16 vCPUs (Intel Xeon).", "r²SCAN single point with band energies, 2 runs (22 atoms, bands at 1 k-point): 14 s (49 k-points) and 15 s (64 k-points) on 4 vCPUs (Intel Xeon).", "HSE06 single point with band energies (22 atoms, 64 k-points, bands at 1 k-point): 33 s on 16 vCPUs (Intel Xeon).", "HSE06 single point, 3 runs (cell with vacuum): from 4.0 min to 6.4 min (both of those: 88 atoms, 7 k-points) on 16 vCPUs (Intel Xeon), summing to 17 min.", "Together these used 31 vCPU-hours.", "These runs were for 4 cuts of its faces together."]}}